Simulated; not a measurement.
{"formula": "AgIn3Bi2", "space_group": "Cmcm", "property": "optical response and colour of a metal", "method": {"name": "r²SCAN+rVV10", "program": "dft", "known_error": "In our tests on 21 metals, its reflectance near 633 nm missed the measured one by 4 percentage points in the median, but by 19 to 28 in copper, TiN and AuAl₂, and in an earlier test by 38 in VN."}, "notes": ["The spectrum is that of independent particles, without local fields or spin–orbit coupling. The free electrons' damping isn't calculated, but taken as 0.1 eV. The transitions between bands are smeared by 0.1 eV, and their lifetimes, which would smooth peaks and dips, are left out.", "A reflectance is a flat surface's at normal incidence, and the colour is that of its mirror reflection in daylight. They and ε are means over polarisations. The film is free-standing and has that mean ε, and the sunlight is AM1.5G. The sphere is far smaller than the wavelength, and a value for a range is a mean over photon energy.", "The lowest plasmon is taken as the first energy at which ε₁ rises through zero with an ε₂ under 2, or under 5 if that zero is sharp. The strongest peak of energy loss can lie far higher. Over 8 eV ε₁ often grazes zero, so the plasmon can be many eV wide, and another zero could have counted. Its energy hasn't been tested against measurement."], "structure": {"cell": {"a": 16.337, "b": 5.578, "c": 7.135}, "sites": [["Ag", "4c", 0, 0.2284, 0.25], ["In", "4c", 0, 0.7169, 0.25], ["In", "8g", 0.182, 0.492, 0.25], ["Bi", "8e", 0.1377, 0, 0]], "relaxed_in": "r²SCAN+rVV10", "starting_structure": "a calculated one from the Alexandria database"}, "values": {"unscreened_plasma_energy_of_free_electrons_eV": 5.15, "least_unscreened_plasma_energy_over_polarisations_eV": 4.27, "polarisation_of_plasmon_and_onset": "along c", "lowest_plasmon_eV": 11.12, "interband_onset_eV": null, "reflectance_percent": {"450 nm": 76, "550 nm": 75, "633 nm": 75, "650 nm": 75}, "permittivity_at_633_nm": {"ε1": -23, "ε2": 36}, "interband_ε2": {"0.5 eV": 87, "0.75 eV": 73, "1 eV": 65, "1.25 eV": 60, "1.5 eV": 54, "2 eV": 35, "3 eV": 13, "5 eV": 2.5}, "plasmonic_quality_−ε1/ε2_at_633_nm": 0.63, "colour_CIELAB": {"L*": 90, "a*": 0, "b*": -1, "C*": 1}, "sunlight_absorbed_by_an_opaque_piece_percent": 25, "daylight_through_a_10_nm_film_percent": 11, "width_of_hyperbolic_range_eV": 0.0, "absorption_of_a_small_sphere_in_water_um2_per_um3": {"400 to 700 nm": 7.6, "700 to 1350 nm": 2.3}, "mean_interband_ε2_from_800_to_2500_nm": 67}, "ground_state": {"method": "r²SCAN+rVV10", "program": "dft", "energy_above_hull_meV_per_atom": 132, "magnetic_order": "none"}, "notes_on_the_results": {"notes": ["The free electrons' plasma energy is 5.15 eV (4.3 along a, 4.6 along b and 6.4 along c). The plasmon is given for light polarised along c, where the crystal conducts best. With the transitions between bands, the lowest plasmon lies at 11.12 eV, where that polarisation's ε₁ rises through zero and ε₂, with the free electrons' part, is 0.46.", "For light polarised along c, the ε₂ of the transitions between bands is already over 1 at 0.3 eV, the lowest energy that is looked at, so no onset is given. A clear window, in which it stays under 1 just above the plasmon, is looked for only where the plasmon lies under 5 eV.", "At 633 nm, depending on the polarisation, it reflects 78% along a, 72% along b and 76% along c, a contrast of 6 points.", "The absorption of a small sphere of it in water has no strong, clear peak between 0.5 and 5 eV, but rises to 119 μm² per μm³ by 5 eV. The sphere's plasmon needs ε₁ near −3.5 and a small ε₂.", "From 0.70 eV to 1.59 eV, ε₁ is negative for one polarisation and positive for another. But to count as hyperbolic it has to be larger in size than ε₂ in both, and no such range is 0.05 eV wide. Within that stretch it comes nearest at 0.89 eV, where ε is 6.6 + 83i along a, 9.5 + 60i along b and −51 + 75i along c."]}, "run_times": {"this_property": ["r²SCAN+rVV10 single point with independent-particle optics (12 atoms, 200 k-points, 100-point k-mesh for the optics, 179 bands, k·p interpolation between the k-points): 69 s on 16 vCPUs (Intel Xeon)."]}}